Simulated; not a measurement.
{"formula": "Cd2ZnSe3", "space_group": "Imm2", "property": "second-order optical susceptibility", "method": {"name": "r²SCAN perturbation theory to third order, for the electrons at low frequency with the ions held, on the structure from r²SCAN+rVV10", "program": "The DFT code, with our own scripts for the figures over directions", "known_error": "In our tests on CdTe, ZnGeP₂, GaAs and ZnO, whose gaps in r²SCAN are under 1.5 eV, the largest entries were 1.2, 1.2, 1.35 and 3.2 times those measured with infrared light (ZnO's by Zu et al., arXiv:2304.14532), and a smaller entry was far rougher."}, "notes": ["The response has local fields but no excitons, and keeps r²SCAN's own gap, which is about 1.2 eV on its k-mesh, though a mesh can miss the band edges.", "d is half of χ⁽²⁾, in Voigt's notation with x, y and z along a, b and c. Symmetry, and Kleinman's at low frequency, gives the entries that aren't listed, and all change sign in the inverted crystal.", "A powder's d is Kurtz and Perry's root mean square over orientations, which ignores phase matching. The largest d is a size, without its sign.", "The remaining notes are on the crystal's structure and ground state.", "The gap in r²SCAN+rVV10 is typically 20 to 30% too narrow, by our tests."], "values": {"powder_d_pm_per_V": 24.9, "largest_d_with_pump_and_harmonic_polarised_alike_pm_per_V": 36.3, "light_polarised_for_that_d": "at θ = 54° from z and φ = 90° from x", "d_pm_per_V": {"d32": -31.2, "d31": 27.4, "d33": -1.25}, "refractive_indices_for_light_polarised": {"along a": 2.547, "along b": 2.558, "along c": 2.556}, "miller_ratio_pm_per_V": 0.148}, "structure": {"cell": {"a": 4.179, "b": 12.61, "c": 5.976}, "sites": [["Cd", "4d", 0, 0.3367, 0], ["Zn", "2a", 0, 0, 0.0014], ["Se", "2b", 0, 0.5, 0.7237], ["Se", "4d", 0, 0.1586, 0.7676]], "relaxed_in": "r²SCAN+rVV10", "starting_structure": "a calculated one from the Alexandria database"}, "ground_state": {"method": "r²SCAN+rVV10", "program": "dft", "energy_above_hull_meV_per_atom": 8, "magnetic_order": "none"}, "notes_on_the_results": {"notes": ["Miller's ratio is the powder's d over the cube of the mean linear susceptibility. The run bounds its own numerical error at 0.01 pm/V in an entry of d."]}, "run_times": {"this_property": ["r²SCAN DFPT Raman tensors and χ⁽²⁾ with their ground state (6 atoms, 72 k-points, 972-point k-mesh for the density and further k-points of its own for the field's response): 19 min on 16 vCPUs (AMD EPYC)."]}}